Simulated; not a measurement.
{"material": "amorphous Al₆₂Ta₂₃Mg₁₅ oxide", "family": "amorphous high-κ oxides", "design": {"base": "Al", "second": "Mg", "second_percent": 15, "third": "Ta", "third_percent": 23, "fourth": null, "fourth_percent": 0, "nitrogen": 0}, "nominal_atomic_percent": {"Al": 23.35, "Mg": 5.65, "O": 62.34, "Ta": 8.66}, "method": "One cell of this glass, which learned potentials quenched from the melt and DFT then relaxed. One cell's values scatter about the glass's. Springs kept the hot anions from pairing. So fast a quench leaves more disorder than a real glass has, and the composition may really crystallise or unmix. VASP then calculated the cells in r²SCAN+rVV10 at one k-point, without spin. A cell counts as relaxed if no force is over 0.15 eV/Å. A learned potential proposes how the ions follow a strain or a field, and directions in which it slides are pinned. That can leave one cell's modulus a fifth too high. The moduli are Voigt's averages, an upper bound. Neighbours are counted within 1.32 times the cation's usual distance to its three nearest anions, and their means are over the cations. The mean bond length averages each kind of bond's median. The formation energy is from the elements' crystals and molecules, whose runs had their own cutoff and k-meshes, with no correction. The electrons' responses are plain r²SCAN's. The spectrum is of independent electrons on a finer mesh, with the empty bands raised by HSE06's shift. Tauc's line is fitted where α is 30,000 to 200,000 per cm, and no gap is given where it ends well below the cells' lowest transitions. The index is at 633 nm, from ε∞ in a finite field, with that spectrum's dispersion.", "check_against_measurements": {"summary": "Against measurements on dense films and bulk glasses of oxides and oxynitrides, this method's mean error, and its root-mean-square error in a change, were: density 1% low and 5% (45 cases); Young's modulus 18% low and 21% (29 cases); index 1% high and 3% (34 cases); dielectric constant κ 3% low and 37% (76 cases); Tauc gap 13% low and 23% (31 cases, and 1 with no value). Over amorphous materials of all sorts, they were 1% high and 2% for 50 bond lengths, and 1% high and 13% for 53 coordination numbers. No formation energy or thermal conductivity was compared.", "properties": {"density": {"bar": "met", "least_change_taken_as_resolved": "12%"}, "Young's modulus": {"bar": "missed, with an error in a change of 21% (23% among films), against a bar of 11% and 64% for predicting no change", "least_change_taken_as_resolved": "26%"}, "refractive index": {"bar": "missed, with an error in a change of 4.1% among films, against a bar of 3.5% and 19% for predicting no change", "least_change_taken_as_resolved": "7%"}, "dielectric constant κ": {"bar": "missed, with an error in a change of 37% (45% among films), against a bar of 15% and 90% for predicting no change", "least_change_taken_as_resolved": "57%"}, "Tauc gap": {"bar": "missed, with an error in a change of 23%, against a bar of 9% and 39% for predicting no change", "least_change_taken_as_resolved": "26%"}, "mean bond length": {"bar": "missed, with an error in a change of 2.7% among films, against a bar of 2% and 22% for predicting no change", "least_change_taken_as_resolved": "4%"}, "mean coordination number": {"bar": "missed, with an error in a change of 13% (15% among films), against a bar of 10% and 69% for predicting no change", "least_change_taken_as_resolved": "17%"}}}, "atoms_in_the_cell": {"Al": 24, "Mg": 6, "O": 62, "Ta": 8}, "density_g_per_cm3": 4.595, "youngs_modulus_gpa": 136.263, "mean_coordination": 4.842, "mean_bond_length_angstrom": 1.889, "formation_energy_ev_per_atom": -3.143, "static_dielectric_constant": 10.532, "refractive_index": 1.789, "tauc_gap_ev": 5.252, "bulk_modulus_gpa": 114.757, "shear_modulus_gpa": 52.325, "electronic_dielectric_constant": 3.123, "hse06_gap_between_levels_at_gamma_ev": 4.665, "failures": [], "structure_from_the_learned_potential": {"cubic_cell_side_angstrom": 10.542, "positions_angstrom": {"Al": [[1.573, 8.866, 7.487], [9.575, 7.913, 9.293], [6.011, 6.373, 4.669], [1.12, 1.661, 8.079], [2.029, 8.107, 4.266], [4.647, 6.121, 2.243], [5.606, 7.241, 10.54], [3.139, 3.86, 8.715], [9.757, 8.863, 3.999], [7.385, 2.515, 2.456], [2.21, 3.622, 3.164], [8.118, 8.923, 1.056], [2.357, 5.051, 0.827], [6.994, 7.88, 7.289], [8.99, 2.307, 7.455], [8.697, 5.102, 3.171], [7.448, 10.244, 8.512], [0.423, 3.614, 5.296], [10.477, 1.287, 2.927], [5.065, 3.391, 4.034], [4.8, 8.705, 8.493], [0.124, 7.27, 1.518], [3.753, 1.992, 6.328], [6.16, 2.273, 7.878]], "Mg": [[6.861, 1.031, 5.409], [0.962, 0.297, 5.599], [6.352, 5.026, 7.835], [0.514, 5.697, 8.575], [2.561, 7.762, 10.161], [5.46, 3.825, 10.542]], "O": [[3.589, 4.337, 10.359], [7.686, 4.228, 2.088], [8.816, 1.671, 2.682], [7.534, 3.323, 7.291], [1.327, 6.453, 0.469], [1.474, 8.858, 5.735], [9.757, 4.626, 4.464], [2.005, 4.361, 4.89], [10.07, 2.105, 8.878], [3.042, 5.205, 2.442], [7.694, 5.804, 4.449], [3.164, 9.187, 3.485], [3.721, 2.559, 3.206], [8.366, 8.67, 8.243], [5.269, 5.79, 6.217], [5.683, 7.109, 8.674], [10.448, 10.447, 4.046], [9.778, 8.469, 0.464], [5.614, 7.436, 3.212], [0.769, 2.614, 3.812], [1.948, 1.604, 9.77], [5.197, 5.082, 3.681], [6.212, 2.126, 1.13], [2.905, 0.891, 5.225], [4.268, 3.512, 5.607], [4.011, 7.123, 0.794], [7.104, 4.522, 9.63], [5.137, 9.184, 10.164], [6.542, 2.499, 4.019], [10.517, 2.272, 6.43], [9.295, 6.185, 9.602], [3.017, 6.831, 4.94], [7.986, 0.881, 7.328], [8.436, 8.542, 2.833], [0.577, 7.727, 8.428], [0.618, 7.914, 3.135], [7.354, 7.442, 0.385], [10.467, 5.031, 6.774], [1.431, 3.614, 1.46], [6.087, 1.08, 9.21], [1.29, 4.085, 9.373], [2.588, 2.537, 7.526], [3.111, 8.521, 8.309], [1.876, 0.72, 2.634], [9.352, 3.922, 0.296], [7.916, 10.02, 4.81], [6.597, 9.786, 1.877], [7.722, 10.194, 10.325], [4.033, 0.487, 1.315], [1.102, 0.02, 7.575], [6.55, 7.931, 5.475], [5.893, 5.604, 0.945], [9.616, 7.665, 5.343], [1.793, 9.35, 0.309], [5.426, 10.519, 4.064], [9.392, 6.094, 1.92], [2.782, 5.332, 7.645], [4.98, 3.527, 8.421], [5.342, 1.39, 6.61], [0.233, 1.235, 1.039], [6.089, 9.423, 7.594], [7.804, 6.267, 7.161]], "Ta": [[0.256, 2.925, 0.01], [3.425, 5.319, 5.908], [3.615, 0.421, 3.497], [6.702, 9.07, 3.812], [2.114, 0.487, 0.746], [8.006, 5.456, 0.378], [9.115, 5.997, 5.854], [5.893, 0.32, 0.437]]}}, "structure_relaxed_by_dft": {"cubic_cell_side_angstrom": 10.532, "positions_angstrom": {"Al": [[1.569, 8.857, 7.493], [9.563, 7.897, 9.285], [6.005, 6.36, 4.667], [1.119, 1.666, 8.072], [1.992, 8.106, 4.266], [4.635, 6.105, 2.237], [5.599, 7.248, 10.531], [3.127, 3.872, 8.713], [9.643, 8.923, 4.063], [7.383, 2.502, 2.455], [2.211, 3.614, 3.163], [8.116, 8.928, 1.049], [2.342, 5.045, 0.831], [6.994, 7.875, 7.273], [8.993, 2.302, 7.434], [8.688, 5.097, 3.163], [7.443, 10.237, 8.494], [0.421, 3.613, 5.295], [10.478, 1.286, 2.924], [5.073, 3.385, 4.034], [4.792, 8.691, 8.475], [0.116, 7.286, 1.542], [3.758, 2.003, 6.331], [6.162, 2.289, 7.859]], "Mg": [[6.884, 0.98, 5.405], [0.973, 0.296, 5.611], [6.345, 5.035, 7.829], [0.508, 5.681, 8.538], [2.562, 7.754, 10.169], [5.458, 3.828, 10.531]], "O": [[3.589, 4.338, 10.358], [7.668, 4.217, 2.093], [8.805, 1.635, 2.66], [7.54, 3.327, 7.275], [1.324, 6.461, 0.503], [1.481, 8.856, 5.747], [9.732, 4.604, 4.457], [2.007, 4.351, 4.888], [10.058, 2.115, 8.864], [3.043, 5.188, 2.442], [7.69, 5.809, 4.437], [3.156, 9.178, 3.503], [3.728, 2.555, 3.204], [8.358, 8.663, 8.237], [5.265, 5.78, 6.209], [5.681, 7.099, 8.665], [10.449, 10.457, 4.057], [9.765, 8.457, 0.459], [5.605, 7.431, 3.205], [0.767, 2.618, 3.802], [1.95, 1.617, 9.755], [5.204, 5.074, 3.671], [6.204, 2.128, 1.13], [2.913, 0.899, 5.228], [4.27, 3.518, 5.6], [4.009, 7.118, 0.803], [7.104, 4.493, 9.617], [5.136, 9.172, 10.145], [6.546, 2.482, 4.021], [10.521, 2.252, 6.416], [9.283, 6.172, 9.586], [3.001, 6.822, 4.919], [7.996, 0.869, 7.3], [8.413, 8.515, 2.814], [0.566, 7.71, 8.412], [0.581, 7.934, 3.153], [7.347, 7.45, 0.373], [10.466, 4.991, 6.749], [1.432, 3.607, 1.463], [6.085, 1.082, 9.182], [1.293, 4.103, 9.382], [2.587, 2.548, 7.523], [3.102, 8.504, 8.314], [1.884, 0.715, 2.629], [9.333, 3.916, 0.316], [7.967, 9.936, 4.799], [6.599, 9.779, 1.858], [7.722, 10.204, 10.308], [4.04, 0.477, 1.311], [1.11, 0.02, 7.587], [6.528, 7.923, 5.469], [5.896, 5.608, 0.941], [9.604, 7.66, 5.361], [1.773, 9.339, 0.296], [5.445, 10.508, 4.057], [9.383, 6.085, 1.912], [2.77, 5.347, 7.653], [4.972, 3.534, 8.403], [5.352, 1.402, 6.59], [0.235, 1.23, 1.037], [6.083, 9.415, 7.58], [7.792, 6.259, 7.156]], "Ta": [[0.252, 2.922, 0.017], [3.413, 5.321, 5.907], [3.613, 0.422, 3.499], [6.678, 9.036, 3.781], [2.118, 0.484, 0.733], [7.99, 5.457, 0.375], [9.102, 5.983, 5.844], [5.888, 0.329, 0.422]]}}, "run_times": ["melt and quench on the learned potential PET-MAD-S 1.6 (with VASP's single points, to correct its pressure), 6 runs (99 to 101 atoms): 6,150 to 7,235 s each on 4 vCPUs (AMD EPYC).", "r²SCAN+rVV10 relaxation in VASP, 6 runs (99 to 101 atoms): 207 to 767 s each on 16 vCPUs (AMD EPYC).", "r²SCAN response to a field in VASP, 4 runs (99 to 101 atoms): 663 to 1,522 s each on 16 vCPUs (AMD EPYC, Intel Xeon).", "r²SCAN+rVV10 force constants in VASP, 4 runs (99 to 101 atoms): 544 to 740 s each on 16 vCPUs (AMD EPYC).", "r²SCAN+rVV10 elastic constants in VASP, 6 runs (99 to 101 atoms): 588 to 975 s each on 16 vCPUs (AMD EPYC, Intel Xeon).", "HSE06 levels in VASP, 4 runs (99 to 101 atoms): 98 to 183 s each on 16 vCPUs (AMD EPYC).", "r²SCAN optical spectrum in VASP, 4 runs (99 to 101 atoms): 431 to 811 s each on 16 vCPUs (AMD EPYC, Intel Xeon)."]}